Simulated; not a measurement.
{"formula": "SrBi2Ta2O9", "space_group": "Cmc2_1", "property": "a dopant's or impurity's charge states, levels and formation energy", "of": {"defect": "Ce on Sr's site"}, "series": ["Guests on Sr's site in SrBi2Ta2O9 (Cmc2_1)", "Ce on Sr's site in different crystals"], "results": {"r²SCAN": {"method": {"name": "r²SCAN supercell at one k-point, searched from several starting structures in PBEsol, corrected for its size, and set against HSE06's band edges, with the energies of the states that are stable or nearly so from a larger supercell of 252 atoms", "program": "VASP 6.6.1 for the supercells and the alignment of the band edges, and our DFT code for the host's permittivities, gap in HSE06 and competing phases, with our own scripts for the search, the relaxations and the size correction", "known_error": "Levels of a 4f shell weren't checked against measurement. In r²SCAN, Eu's lay 1.1 and 2.9 eV nearer the valence band, in two crystals, than an empirical model of spectra puts them. Formation energies were checked only for 8 interstitial 3d metals in Si, and were 0.43 eV (16%) from measured ones on average, and mostly too low.", "formation_energies": "They are VASP's, all raised by 0.02 eV, which is our DFT code's difference from it on single points at a charge of +2, each with its own elements. That is because VASP's PAW files here are lighter."}, "values": {"host_band_gap_in_HSE06_eV": 3.77, "stable_charges": [2, 1, 0], "further_charges_may_be_stable": true, "transition_levels": [{"charges": "+2/+1", "above_valence_band_eV": 2.13, "below_conduction_band_eV": 1.64}, {"charges": "+1/0", "above_valence_band_eV": null, "below_conduction_band_eV": null}], "formation_energy_with_fermi_level_at_valence_band_top_eV": {"+2": -4.64, "+1": -2.51, "0": null}, "formation_energy_with_fermi_level_in_mid_gap_eV": -0.87, "growth_for_these_energies": {"favours_the_defect": "most", "chemical_potentials_from_elements_at_0_K_eV": {"Ce": -6.67, "Sr": -5.01}, "in_equilibrium_with": ["elemental Bi", "solid BiTaO₄ from the Materials Project", "solid SrTa₂O₆ from the Materials Project", "solid CeO₂ from the Materials Project"]}, "unpaired_electrons": {"+2": 0, "+1": 1}}, "bader_charges": {"method": "Bader's partition of r²SCAN's density in our DFT code, on VASP's structures and spins, in units of e. They are usually much smaller than formal charges.", "by_the_cell's_charge": {"+2": {"guest": 2.41, "atom_that_it_replaces": 1.63, "nearest_neighbours": [{"element": "O", "count": 8, "mean_charge": -1.3, "in_the_perfect_crystal": -1.34}]}, "+1": {"guest": 2.17, "atom_that_it_replaces": 1.63, "nearest_neighbours": [{"element": "O", "count": 9, "mean_charge": -1.34, "in_the_perfect_crystal": -1.35}]}}}, "second_code": {"method": "Our DFT code repeated the stable states in r²SCAN as single points on VASP's structures and spins, with its own PAW files and its own energies of the elements. It then searched each for a lower electronic state, with the spin free and the atoms held. The structures, the band edges, any change in a larger supercell and any hydrogen-like estimate are taken from the first calculation, so those aren't checked.", "levels_above_valence_band": {"(+2/+1)": {"VASP_eV": 2.13, "dft_eV": 2.14, "difference_as_percent_of_the_gap": 0.2}}, "formation_energy_from_the_elements_in_mid_gap": {"VASP_eV": -2.54, "dft_eV": -2.53, "difference_as_percent": 0.7}, "search_by_charge": {"+2": "It found no state more than 0.05 eV lower.", "+1": "It found no state more than 0.05 eV lower."}}, "g0w0": {"method": "Our DFT code ran G₀W₀ from r²SCAN, without spin–orbit coupling, on the host's own cell, with a k-mesh of 5×5×2, and on the defect's closed shells, with the supercell's 112 sites and one k-point. A closed shell's quasiparticle gives the level with the atoms held, and our own code corrects that for the cell's size, taking its charge as a point. VASP's energy of the relaxation that follows is added where an electron leaves, and subtracted where one arrives. A level that takes several electrons at once is the mean of its steps. These levels weren't converged in the cell's size or checked against measurements, and a d or f level can depend strongly on the functional from which G₀W₀ starts.", "host's_gap_eV": 4.11, "levels": {"(+2/+1)": {"r²SCAN's_level_as_percent_of_HSE06's_gap": 57, "doubt": "Our DFT code warned of this quasiparticle, or it mixes several of r²SCAN's orbitals.", "G₀W₀'s_level_above_its_valence_band_eV": 1.89, "as_percent_of_its_gap": 46, "steps": [{"from_charge": 2, "to_charge": 1, "G₀W₀'s_level_with_the_atoms_held_eV": 2.64, "r²SCAN's_relaxation_energy_eV": 0.78, "change_in_a_larger_supercell_eV": 0.02}]}}}}, "HSE06": {"method": {"name": "HSE06 supercell at one k-point, with the atoms relaxed from where r²SCAN left them after a search in PBEsol, and corrected for its size, with r²SCAN's changes of energy in a larger supercell of 252 atoms", "program": "Our DFT code, after the semilocal runs in VASP 6.6.1, with our own scripts for the search, the relaxations and the size correction", "known_error": "Levels of a 4f shell weren't checked against measurement. In r²SCAN, Eu's lay 1.1 and 2.9 eV nearer the valence band, in two crystals, than an empirical model of spectra puts them."}, "values": {"host_band_gap_eV": 3.76, "stable_charges": [2, 1, 0], "further_charges_may_be_stable": true, "transition_levels": [{"charges": "+2/+1", "above_valence_band_eV": 1.62, "below_conduction_band_eV": 2.14}, {"charges": "+1/0", "above_valence_band_eV": null, "below_conduction_band_eV": null}], "capture_of_a_carrier": {"charge_before": 2, "captures": "electron", "zero_phonon_line_eV": 2.14, "relaxation_energy_eV": 1.13, "mean_phonon_energy_meV": 65, "huang_rhys_factor": 17.4, "classical_barrier_to_nonradiative_capture_eV": 0.23, "emission_peak_if_radiative_eV": 1.01, "emission_width_at_300_K_eV": 0.69}}}, "DD-RSH-CAM": {"method": {"name": "DD-RSH-CAM supercell at one k-point, with the atoms relaxed from where r²SCAN left them after a search in PBEsol, and corrected for its size, with r²SCAN's changes of energy in a larger supercell of 252 atoms", "program": "Our DFT code, after the semilocal runs in VASP 6.6.1, with our own scripts for the search, the relaxations and the size correction", "known_error": "Levels of a 4f shell weren't checked against measurement. In r²SCAN, Eu's lay 1.1 and 2.9 eV nearer the valence band, in two crystals, than an empirical model of spectra puts them."}, "values": {"host_band_gap_eV": 4.43, "stable_charges": [2, 1, 0], "further_charges_may_be_stable": true, "transition_levels": [{"charges": "+2/+1", "above_valence_band_eV": 1.99, "below_conduction_band_eV": 2.44}, {"charges": "+1/0", "above_valence_band_eV": null, "below_conduction_band_eV": null}], "capture_of_a_carrier": {"charge_before": 2, "captures": "electron", "zero_phonon_line_eV": 2.44, "relaxation_energy_eV": 1.3, "mean_phonon_energy_meV": 67, "huang_rhys_factor": 19.5, "classical_barrier_to_nonradiative_capture_eV": 0.25, "emission_peak_if_radiative_eV": 1.14, "emission_width_at_300_K_eV": 0.75}}}}, "formation_energy_from_the_elements_in_mid_gap": {"about": "The guest comes from its element at 0 K, and any atom that it replaces returns to its own, so no compound limits their chemical potentials. The Fermi level is in the middle of HSE06's gap, and each method has its own lowest charge there. The elements have r²SCAN's structures and magnetic orders in each method, but for weak moments and moves worth under 0.05 eV, and any change that r²SCAN found in a larger supercell is added in each. Unless it's noted otherwise, the r²SCAN and rev-vdW-DF2 values are VASP's, shifted by our DFT code's difference from it on single points in r²SCAN. The HSE06 value comes from the same code and supercells as its levels, with no dispersion forces. The rev-vdW-DF2 value comes from single points in VASP on r²SCAN's structures and spins, at each charge within 0.5 eV of the lowest in r²SCAN. HSE06's and rev-vdW-DF2's formation energies haven't been checked against measurements.", "r²SCAN": {"program": "VASP, shifted towards our DFT code", "charge": 2, "energy_eV": -2.53}, "HSE06": {"no_value": "It isn't settled in this method."}, "rev-vdW-DF2": {"program": "VASP, shifted towards our DFT code", "charge": 2, "energy_eV": -2.26}, "agreement": {"on_the_sign": "they agree", "spread_eV": 0.27, "spread_as_percent_of_the_mean_size": 11}}, "explaining_quantities": {"about": "These are for the first supercell, and the charges that came out stable, except those whose energy is only an estimate. Each functional relaxes from the last one's structure, and stops once it's predicted to gain under 8 meV more (16 in r²SCAN, after its first step), so distances may be a few hundredths of an Å off its own minimum, or still the last one's. One k-point can split bonds that should be equal, by as much as 6% for a soft centre in a narrow gap, and so a splitting of that size doesn't show a real distortion. A guest's move off its site may be false too. Orbitals are Kohn–Sham ones at the supercell's one k-point, which misses the band edges, and count from that functional's own valence-band top with no correction for the cell's charge, so they aren't transition levels. The nearest atoms needn't all be bonded.", "host_band_edges_on_r²SCAN's_structure_with_the_mean_potentials_aligned": {"r²SCAN": {"valence_band_top_eV": 0.0, "conduction_band_bottom_eV": 2.92}, "HSE06": {"valence_band_top_eV": -0.57, "conduction_band_bottom_eV": 3.2}}, "host_static_permittivity_in_r²SCAN_principal_values": [65.8, 75.7, 85.4], "r²SCAN": {"moments_and_shares": "within VASP's atomic spheres", "nearest_atoms_of_the_replaced_atom_Å": {"O": [2.52, 2.58, 2.58, 2.61, 2.61, 2.7, 2.78, 2.78, 2.88, 3.0, 3.0, 3.03]}, "by_charge": {"+2": {"nearest_atoms_Å": {"O": [2.23, 2.37, 2.45, 2.46, 2.46, 2.46, 2.67, 2.67, 2.94, 3.04, 3.14, 3.15]}, "guest_off_its_site_Å": 0.12, "largest_move_of_a_host_atom_Å": 0.3, "the_cell's_moment_μB": 0, "highest_filled_orbital": {"eV": -0.05, "percent_on_the_guest": 0}, "lowest_empty_orbital": {"eV": 1.25, "percent_on_the_guest": 98}}, "+1": {"nearest_atoms_Å": {"O": [2.4, 2.52, 2.52, 2.55, 2.55, 2.55, 2.73, 2.73, 2.88, 3.04, 3.05, 3.05]}, "guest_off_its_site_Å": 0.04, "largest_move_of_a_host_atom_Å": 0.12, "the_cell's_moment_μB": 1, "moment_on_the_guest_μB": 0.93, "highest_filled_orbital": {"eV": 2.49, "percent_on_the_guest": 96}, "lowest_empty_orbital": {"eV": 3.21, "percent_on_the_guest": 1}}}}, "HSE06": {"moments_and_shares": "Hirshfeld's and Voronoi's, in our DFT code", "nearest_atoms_of_the_replaced_atom_Å": {"O": [2.52, 2.58, 2.58, 2.59, 2.6, 2.69, 2.78, 2.78, 2.88, 2.96, 2.96, 3.04]}, "by_charge": {"+2": {"nearest_atoms_Å": {"O": [2.2, 2.34, 2.41, 2.41, 2.45, 2.45, 2.65, 2.65, 2.96, 3.06, 3.12, 3.12]}, "guest_off_its_site_Å": 0.13, "largest_move_of_a_host_atom_Å": 0.33, "the_cell's_moment_μB": 0, "highest_filled_orbital": {"eV": -0.02, "percent_on_the_guest": 0}, "lowest_empty_orbital": {"eV": 2.65, "percent_on_the_guest": 94}}, "+1": {"nearest_atoms_Å": {"O": [2.41, 2.52, 2.52, 2.53, 2.53, 2.57, 2.72, 2.72, 2.87, 2.99, 2.99, 3.04]}, "guest_off_its_site_Å": 0.03, "largest_move_of_a_host_atom_Å": 0.11, "the_cell's_moment_μB": 1, "moment_on_the_guest_μB": 0.98, "highest_filled_orbital": {"eV": 1.43, "percent_on_the_guest": 95}, "lowest_empty_orbital": {"eV": 4.1, "percent_on_the_guest": 0}}}}, "DD-RSH-CAM": {"moments_and_shares": "Hirshfeld's and Voronoi's, in our DFT code", "nearest_atoms_of_the_replaced_atom_Å": {"O": [2.53, 2.58, 2.58, 2.59, 2.59, 2.7, 2.78, 2.78, 2.88, 2.91, 2.91, 3.03]}, "by_charge": {"+2": {"nearest_atoms_Å": {"O": [2.21, 2.34, 2.38, 2.38, 2.44, 2.44, 2.64, 2.64, 2.96, 3.05, 3.06, 3.06]}, "guest_off_its_site_Å": 0.13, "largest_move_of_a_host_atom_Å": 0.33, "the_cell's_moment_μB": 0, "highest_filled_orbital": {"eV": -0.02, "percent_on_the_guest": 0}, "lowest_empty_orbital": {"eV": 4.59, "percent_on_the_guest": 78}}, "+1": {"nearest_atoms_Å": {"O": [2.4, 2.52, 2.52, 2.53, 2.53, 2.58, 2.72, 2.72, 2.86, 2.93, 2.93, 3.04]}, "guest_off_its_site_Å": 0.03, "largest_move_of_a_host_atom_Å": 0.12, "the_cell's_moment_μB": 1, "moment_on_the_guest_μB": 0.99, "highest_filled_orbital": {"eV": 0.03, "percent_on_the_guest": 86}, "lowest_empty_orbital": {"eV": 4.78, "percent_on_the_guest": 0}}}}}, "structure": {"host": {"relaxed_in": "r²SCAN", "relaxed_by": "our DFT code", "cell": {"a": 25.143, "b": 5.553, "c": 5.558}, "sites": [["Sr", "4a", 0, 0.2478, 0], ["Bi", "8b", 0.1999, 0.2819, 0.0875], ["Ta", "8b", 0.0833, 0.2521, 0.4973], ["O", "4a", 0, 0.2068, 0.4833], ["O", "8b", 0.0675, 0.4914, 0.7453], ["O", "8b", 0.0836, 0.0127, 0.2263], ["O", "8b", 0.1567, 0.317, 0.4776], ["O", "8b", 0.2503, 0.0204, 0.2961]], "starting_structure": "a measured one from the Crystallography Open Database"}, "defect_in_r²SCAN": {"supercell_vectors_Å": [[0.0, 0.0, -11.117], [0.0, 11.105, -5.558], [12.571, -2.776, 0.0]], "the_16_nearest_atoms_from_the_guest_by_charge_Å": {"+2": [["O", 0.0, -2.22, -0.21], ["O", 0.0, -0.29, 2.36], ["O", -1.6, 1.41, 1.22], ["O", 1.6, 1.41, 1.22], ["O", 1.59, 1.23, -1.42], ["O", -1.59, 1.23, -1.42], ["O", 2.13, -1.22, 1.05], ["O", -2.13, -1.22, 1.05], ["O", 0.0, -0.28, -2.93], ["O", 0.0, 3.03, -0.22], ["O", 2.17, -1.52, -1.69], ["O", -2.18, -1.51, -1.69], ["Ta", -2.13, 0.03, 2.65], ["Ta", 2.13, 0.02, 2.65], ["Ta", -2.1, 2.8, -0.14], ["Ta", 2.1, 2.8, -0.14]], "+1": [["O", 0.0, -2.4, -0.13], ["O", -1.64, 1.3, -1.4], ["O", 1.65, 1.3, -1.4], ["O", -1.65, 1.44, 1.31], ["O", 1.65, 1.44, 1.31], ["O", 0.0, -0.26, 2.54], ["O", -2.12, -1.25, 1.16], ["O", 2.13, -1.25, 1.16], ["O", 0.0, -0.26, -2.87], ["O", 0.0, 3.04, -0.14], ["O", -2.14, -1.48, -1.59], ["O", 2.14, -1.48, -1.6], ["Ta", 2.11, 0.03, 2.72], ["Ta", -2.11, 0.03, 2.72], ["Ta", -2.1, 2.8, -0.07], ["Ta", 2.1, 2.79, -0.06]]}}}, "notes": {"on all the methods": ["Charges from +2 to −2 were calculated, in a supercell of 112 atoms whose images lie 11.1 Å apart. There, at one mean-value k-point, away from Γ, VASP relaxed 46 defect structures with PBEsol, and then, with r²SCAN, the best at each charge that the defect held. A relaxation stops, often at its first step in the second functional, once it is predicted to gain under 4 meV more in the first or 8 meV in the second (16 after its first step), and that gain is counted. One that runs out of steps may have up to 50 meV left. The size correction (after Kumagai and Oba) uses a static permittivity of 66 to 85 by axis. Of the structures in PBEsol, 8 began from random distortions, at charges of +2 and +1. Where PBEsol left other forms near the best there, the lowest few were relaxed in r²SCAN too. That stage found no clearly lower state that is counted.", "Only the nearest neighbours are listed, so longer bonds may be left out.", "Every value leaves out spin–orbit coupling, which in r²SCAN narrows the host's gap by 0.02 eV (1%).", "The host was relaxed with its symmetry kept. On a coarser k-mesh that both codes took, VASP's gap with the supercell's PAW files differs from our DFT code's in HSE06 by −0.061 eV (−1.6%), and in DD-RSH-CAM by −0.062 eV (−1.4%). The conduction-band bottom is set by our DFT code's gap, so depths below it from VASP's cells would change by as much against VASP's own.", "DD-RSH-CAM's share of exact exchange comes from the electronic permittivity in r²SCAN, and wasn't made self-consistent. Fitted to the screening in the random-phase approximation on r²SCAN's bands, its inverse range is 1.40 Å⁻¹.", "The search can still miss a lower structure. In 91 settled defects of a random sample, twelve further random starting structures at each charge that they held lowered the least energy at some Fermi level by over 0.1 eV in 11, in r²SCAN's first supercell. The median of those falls was 0.4 eV (17% of the gap), and the largest 1.9 eV. Counting unstable charges too, 27 of 424 states fell by over 0.1 eV. This record's values include no such further random structures.", "To scale any error here, 0.1 eV is 2.7% of this crystal's gap in HSE06. The tests and other runs of ours that the methods' notes cite mostly used earlier builds of the programs."], "on r²SCAN": ["Aligned by the mean electrostatic potential, HSE06's valence-band top lies 0.57 eV below r²SCAN's, and its conduction-band bottom 0.28 eV above r²SCAN's, whose gap is 2.92 eV with the supercell's settings. Unless it is said below, a deep level stays put while those edges move, so its depth changes by that edge's shift.", "With r²SCAN, VASP also relaxed the states that are stable or nearly so in a larger supercell, of 252 atoms whose images lie 15.1 Å apart, and corrected them likewise. That changed their energies by −0.03 eV at +2 and −0.01 eV at +1. The results include those changes, while the structures and the relaxation that follows a capture are the first cell's. Any other charge takes the change of the nearest one that was repeated. Counting from the valence-band top, the first cell alone gave (+2/+1) at 2.11 eV; (+1/0) not settled.", "The level (+1/0) isn't given: a further electron may well be held like the one before it, but this method can't show how deeply. It isn't known whether the defect can turn negative.", "At a charge of +2, it has 12 O at 2.23 to 3.15 Å, where Sr had 12 O at 2.53 to 3.03 Å. At a charge of +1, with one unpaired electron and 96% of the atoms' spin on one Ce, it has 12 O at 2.40 to 3.05 Å, where Sr had 12 O at 2.53 to 3.03 Å.", "Of that relaxation, 0.31 eV is the correction for the cell's size, mostly for the ions' polarisation beyond it. The motion and its forces are only those within the cell. By the forces that set off that motion, the phonons' mean energy is 58 meV, and so the Huang–Rhys factor is 14. That makes the band 0.51 eV wide at half its height in the cold, and 0.56 eV at 300 K. The two states' parabolas cross 0.56 eV up, which is the classical barrier to capture without light. Any error in HSE06's gap passes into these energies. Stiff modes rule the phonons' mean energy, so the Huang–Rhys factor is a lower bound. This isn't the light of a transition within Ce's own d or f shells, which wasn't calculated. The hole is taken from its band's edge, though by this method it first traps itself in this crystal, by 0.61 eV, which would lower the zero-phonon line by as much. In our tests of an earlier version of this method in GaN, emission peaks were 0.15 to 0.9 eV too low, or 4 to 26% of its gap.", "Where Ce has a partly filled d or f shell, its levels are less sure, since r²SCAN misplaces such a shell. At a charge of 0 a state with two unpaired electrons lay lowest in PBEsol, but had some of its charge in a band. So the one that was kept, with no unpaired electrons, may be an excited state, and that charge more stable than it seems. Spin–orbit coupling is left out, though it is strong in the f shell of Ce.", "These further numbers aren't settled. By r²SCAN's own states, at +2, +1, 0 and −2, (+1/0) lies 1.04 eV inside the conduction band. A carrier in a wide orbital is counted from its band edge there, and moves with it from r²SCAN to HSE06. The energy of so spread an electron depends on the cell. At its one k-point, the perfect crystal's lowest empty level lies 0.32 eV above the conduction-band bottom.", "These numbers aren't settled, and are only for information. With the Fermi level at the valence-band top, the formation energy came out at 1.26 eV or less at a charge of 0. A bound isn't a run's energy, but that of the next charge with a weakly bound carrier added.", "O₂ is taken as no richer than at 1000 K and 1 bar, and all else is at 0 K. With the Fermi level less than 2.51 eV above the valence-band top its energy is below zero, so it would form until it had pushed the Fermi level back.", "In such a compound of Bi and Ta, HSE06's gap may be too wide as well as too narrow, and the levels' depths err with it. The edges' error also passes into the formation energies of charged states, and of those with a shallow or localised carrier.", "The chemical potentials rest on energies at 0 K in r²SCAN, by our DFT code, of the elements, the host and any competing phases, each relaxed within its symmetry and searched for lower magnetic states in small cells. Those phases were picked from lists of known and predicted crystals by earlier calculations and learned potentials' estimates, so one may have been missed. Unmeasured cells that seem to be only the host with a little of the guest weren't counted."], "on HSE06": ["Our DFT code then relaxed the perfect cell and four of the defect's structures in HSE06, on the same lattice. The perfect cell's atoms moved by up to 0.07 Å, which gained 0.29 eV, and the defect's structures were given the same moves beforehand. The valence-band top and the gap of 3.76 eV are HSE06's by our DFT code for the crystal's own cell, whose atoms were relaxed likewise, but on a k-mesh and with its symmetry kept. That narrowed the gap by 0.01 eV.", "At each structure's end our DFT code searched for a lower electronic state, with the net spin free. The atoms were held in that search, so it can miss a state that is lower only once they have moved. At a charge of 0 it found a state 1.25 eV lower, with a net moment of 2.0 μB, which isn't counted, since a carrier is in a band or a wide orbital there, which gains too much by exchange with itself in so small a cell.", "With r²SCAN, VASP also relaxed the states that are stable or nearly so in a larger supercell, of 252 atoms whose images lie 15.1 Å apart, and corrected them likewise. That changed their energies by −0.03 eV at +2 and −0.01 eV at +1. HSE06 wasn't run in that cell, and its energies at those charges are given the same changes. Any other charge takes the change of the nearest one that was repeated.", "As the Fermi level rises through the gap, the defect's charge goes from +2 to +1, then 0. (+2/+1) lies 1.62 eV above the valence-band top and 2.14 eV below the conduction-band bottom. (+1/0) isn't settled: at a charge of 0, a further electron may well be held like the one before it, but this method can't show by how much. It isn't known whether the defect can turn negative.", "At a charge of +2, it has 12 O at 2.20 to 3.12 Å, where Sr had 12 O at 2.52 to 3.04 Å. At a charge of +1, with one unpaired electron and 99% of the atoms' spin on one Ce, it has 12 O at 2.41 to 3.04 Å, where Sr had 12 O at 2.52 to 3.04 Å.", "The defect's own relaxation in HSE06 gained 0.03 eV at +2, 0.02 eV at +1 and 0.02 eV at 0.", "At a charge of +2 the defect can capture an electron from the conduction-band bottom, which frees 2.14 eV. The atoms then move, by 2.6 amu^½ Å in mass-weighted distance, and give 1.13 eV to phonons, so the emission peaks at 1.01 eV. Of that relaxation, 0.32 eV is the correction for the cell's size, mostly for the ions' polarisation beyond it. The motion and its forces are only those within the cell. By the forces that set off that motion, the phonons' mean energy is 65 meV, and so the Huang–Rhys factor is 17. That makes the band 0.64 eV wide at half its height in the cold, and 0.69 eV at 300 K. The two states' parabolas cross 0.23 eV up, which is the classical barrier to capture without light. Any error in HSE06's gap passes into these energies. Stiff modes rule the phonons' mean energy, so the Huang–Rhys factor is a lower bound. This isn't the light of a transition within Ce's own d or f shells, which wasn't calculated. This hybrid's light, as it's calculated here, wasn't checked against measurement.", "Where Ce has a partly filled d or f shell, its levels are less sure, since its starting structures and spins come from semilocal functionals, and a hybrid too can misplace such a shell. Spin–orbit coupling is left out, though it is strong in the f shell of Ce.", "These further numbers aren't settled. Another state at a charge of 0 isn't counted, since some of the charge is in a band. If it is counted, then by HSE06's own states, at +2, +1 and 0, (+1/0) lies 0.16 eV inside the conduction band. The energy of so spread an electron depends on the cell. At its one k-point, the perfect crystal's lowest empty level lies 0.36 eV above the conduction-band bottom, and the electron gains up to 0.08 eV by exchange with itself.", "In such a compound of Bi and Ta, HSE06's gap may be too wide as well as too narrow, and the levels' depths err with it."], "on DD-RSH-CAM": ["Our DFT code then relaxed the perfect cell and four of the defect's structures in DD-RSH-CAM, on the same lattice. The perfect cell's atoms moved by up to 0.13 Å, which gained 1.06 eV, and the defect's structures were given the same moves beforehand. The valence-band top and the gap of 4.43 eV are DD-RSH-CAM's by our DFT code for the crystal's own cell, whose atoms were relaxed likewise, but on a k-mesh and with its symmetry kept. That narrowed the gap by 0.03 eV. DD-RSH-CAM's share of exact exchange falls from 100% at short range to 19% at long range, which is the inverse of the crystal's electronic permittivity, and is half way between at 0.3 Å. Where a band edge is made of d levels whose shell isn't full, DD-RSH-CAM's gap can be far too wide: by 1 to 3 eV in the monoxides from MnO to NiO (Liu et al., 2020, J. Phys.: Condens. Matter 32, 015502). In our tests it is 0.7 eV too wide in TiO₂, whose shell is empty, and in LiCoO₂, whose cobalt has no moment, it is 6.5 eV where HSE06 gives 4.2.", "At each structure's end our DFT code searched for a lower electronic state, with the net spin free. The atoms were held in that search, so it can miss a state that is lower only once they have moved. At a charge of 0 that search didn't finish.", "With r²SCAN, VASP also relaxed the states that are stable or nearly so in a larger supercell, of 252 atoms whose images lie 15.1 Å apart, and corrected them likewise. That changed their energies by −0.03 eV at +2 and −0.01 eV at +1. DD-RSH-CAM wasn't run in that cell, and its energies at those charges are given the same changes. Any other charge takes the change of the nearest one that was repeated.", "As the Fermi level rises through the gap, the defect's charge goes from +2 to +1, then 0. (+2/+1) lies 1.99 eV above the valence-band top and 2.44 eV below the conduction-band bottom. (+1/0) isn't settled: at a charge of 0, a further electron may well be held like the one before it, but this method can't show by how much. It isn't known whether the defect can turn negative.", "That puts (+2/+1) 1.64 eV below HSE06's conduction-band bottom.", "At a charge of +2, it has 12 O at 2.21 to 3.06 Å, where Sr had 12 O at 2.53 to 3.03 Å. At a charge of +1, with one unpaired electron and 99% of the atoms' spin on one Ce, it has 12 O at 2.40 to 3.04 Å, where Sr had 12 O at 2.53 to 3.03 Å.", "The defect's own relaxation in DD-RSH-CAM gained 0.06 eV at +2, 0.02 eV at +1 and 0.02 eV at 0.", "At a charge of +2 the defect can capture an electron from the conduction-band bottom, which frees 2.44 eV. The atoms then move, by 2.6 amu^½ Å in mass-weighted distance, and give 1.30 eV to phonons, so the emission peaks at 1.14 eV. Of that relaxation, 0.34 eV is the correction for the cell's size, mostly for the ions' polarisation beyond it. The motion and its forces are only those within the cell. By the forces that set off that motion, the phonons' mean energy is 67 meV, and so the Huang–Rhys factor is 19. That makes the band 0.69 eV wide at half its height in the cold, and 0.75 eV at 300 K. The two states' parabolas cross 0.25 eV up, which is the classical barrier to capture without light. Any error in DD-RSH-CAM's gap passes into these energies. Stiff modes rule the phonons' mean energy, so the Huang–Rhys factor is a lower bound. This isn't the light of a transition within Ce's own d or f shells, which wasn't calculated. This hybrid's light, as it's calculated here, wasn't checked against measurement.", "Where Ce has a partly filled d or f shell, its levels are less sure, since its starting structures and spins come from semilocal functionals, and a hybrid too can misplace such a shell. Spin–orbit coupling is left out, though it is strong in the f shell of Ce.", "These further numbers aren't settled. Another state at a charge of 0 isn't counted, since some of the charge is in a band. If it is counted, then by DD-RSH-CAM's own states, at +2, +1 and 0, (+1/0) lies 0.11 eV below the conduction-band bottom. The energy of so spread an electron depends on the cell. At its one k-point, the perfect crystal's lowest empty level lies 0.37 eV above the conduction-band bottom, and the electron gains up to 0.30 eV by exchange with itself."]}, "run_times": ["HSE06 single point, with a search for lower states, in our DFT code, 2 runs (112 atoms): 852 to 2,598 s each on 8 vCPUs (AMD EPYC).", "HSE06 relaxation, with a search for lower states, in our DFT code, 5 runs (112 atoms): 1,200 to 10,517 s each on 8 vCPUs (AMD EPYC, Intel Xeon).", "HSE06 band edges of the host in our DFT code (28 atoms): 61 s on 16 vCPUs (AMD EPYC).", "HSE06 relaxation of the host's own cell in our DFT code (28 atoms): 318 s on 8 vCPUs (AMD EPYC).", "HSE06 band edges of the host in our DFT code (28 atoms): 111 s on 8 vCPUs (AMD EPYC).", "DD-RSH-CAM single point, with a search for lower states, in our DFT code, 2 runs (112 atoms): 1,713 to 10,110 s each on 8 vCPUs (AMD EPYC, Intel Xeon).", "DD-RSH-CAM relaxation, with a search for lower states, in our DFT code, 3 runs (112 atoms): 2,359 to 20,473 s each on 8 vCPUs (AMD EPYC, Intel Xeon).", "DD-RSH-CAM band edges of the host in our DFT code (28 atoms): 129 s on 16 vCPUs (AMD EPYC).", "DD-RSH-CAM relaxation of the host's own cell in our DFT code (28 atoms): 524 s on 8 vCPUs (AMD EPYC).", "DD-RSH-CAM band edges of the host in our DFT code (28 atoms): 783 s on 8 vCPUs (Intel Xeon).", "DD-RSH-CAM relaxation, with a search for lower states, in our DFT code, in which at least one calculation stopped for want of memory (112 atoms): 11,092 s on 8 vCPUs (Intel Xeon).", "a run of a supercell in our DFT code, with no result as it ran out of memory: 5,151 s on 8 vCPUs (AMD EPYC).", "DD-RSH-CAM relaxation, with a search for lower states, in our DFT code (112 atoms): 5,608 s on 32 vCPUs (AMD EPYC).", "HSE06 single point of a reference in our DFT code, 2 runs (1 atoms): 17 to 25 s each on 8 vCPUs (AMD EPYC).", "r²SCAN single point, with a search for lower states, in our DFT code, 3 runs (112 atoms): 195 to 335 s each on 8 vCPUs (AMD EPYC, Intel Xeon).", "r²SCAN single point of a reference in our DFT code, 2 runs (1 atoms): 3 s each on 8 vCPUs (AMD EPYC).", "G₀W₀ of the host in our DFT code (28 atoms): 226 s on 16 vCPUs (AMD EPYC).", "G₀W₀ of a doped supercell in our DFT code (112 atoms): 513 s on 16 vCPUs (Intel Xeon)."]}